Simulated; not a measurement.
{"material": "Al₀.₆₈₇₅Ga₀.₃₁₂₅N/Al₀.₅Ga₀.₅N on AlN(0001)", "family": "junctions of wurtzite nitrides and oxides", "design": {"substrate": "AlN", "face": "0001", "first": "Al0.6875Ga0.3125N", "second": "Al0.5Ga0.5N"}, "junction": "Al₀.₆₈₇₅Ga₀.₃₁₂₅N/Al₀.₅Ga₀.₅N on AlN(0001)", "substrate": "AlN", "face": "0001", "method": "VASP. Each layer is strained to the substrate's lattice and relaxed in r²SCAN+rVV10. Its band edges are HSE06's, plus the shift that spin–orbit coupling gives the valence edge in r²SCAN. A superlattice of the two, relaxed in r²SCAN, lines them up. An alloy's conduction edge is the centre of its lowest unfolded valley.", "check_against_measurements": {"summary": "Against ten measured wurtzite junctions, all with GaN or ZnO as one side, changes in the barrier for holes were worse than predicting none. That comes from ScAlN on GaN, which missed a second-hand value (Jin et al., 2020, as quoted by Lonergan et al., 2026) by 0.79 eV. Our DFT code gives the same barrier within 0.01, and the cause is unchecked. Scandium was left out of these rules after that was seen. The other nine missed by 0.07 on average, where their measured barriers average only 0.11 and none is over 0.25, so they miss the bar too. Of four barriers for electrons, two came out at about half the measured value, and one at over twice it. Larger barriers are unchecked, and the gaps weren't scored.", "properties": {"barrier for electrons": {"bar": "missed, with only four measured junctions against the six needed, which were 0.18 eV off on barriers that average 0.33", "least_change_taken_as_resolved": "0.35 eV"}, "barrier for holes": {"bar": "missed, with an error in a change of 0.25 eV, or 0.09 without one junction with scandium, where predicting no change has 0.17 and the bar is half of that", "least_change_taken_as_resolved": "0.35 eV"}}, "failed": {"barrier for holes, counting one junction with scandium, which was then left out of the family": "an error in a change of 0.25 eV, against a bar of 0.09 and 0.17 for predicting no change"}}, "limits": "The atoms are at rest and the interfaces abrupt. Each layer is taken as coherent and uniform, whether or not it could be grown so. This method's gaps are mostly too small, by up to about 0.3 eV in cubic III–V compounds, 0.5 in cubic II–VI ones and 0.9 in ZnO, so it can close a narrow gap that is really open. On this polar face the layers' polarisation gives them fields. The barriers are the steps at the interfaces, without those. An alloy's small cell can split its top valence bands without any strain, which lifts its valence edge. The small cell also mixes the valleys, so the conduction edge can lie 0.3 eV above the cell's lowest level, and is then uncertain by about 0.1. The line-up is the mean over two cuts of the alloy's cell, of which the first is shown.", "definition": "A barrier is the step in energy that a carrier meets in passing from the first layer into the second, as the mean of the superlattice's two interfaces. For electrons it is the second layer's conduction edge less the first's, and for holes the first layer's valence edge less the second's.", "barriers_eV": {"HSE06": {"electrons": -0.268, "holes": -0.162}, "HSE06 with spin–orbit coupling": {"electrons": -0.268, "holes": -0.162}}, "alignment_as_calculated": "of type I, with both carriers in the second layer, though its smaller barrier is near enough to zero for the method's error to change the type", "fields_along_0001_in_the_superlattices_layers_MV_per_cm": [0.7, -1.5], "first_layer": {"material": "Al0.6875Ga0.3125N", "cell": "one special quasirandom structure of 32 atoms", "unstrained_a_by_Vegards_law_A": 3.127, "mean_strain_in_plane_percent": -0.8, "strain_along_growth_axis_percent": 0.57, "mean_tensile_stress_in_plane_GPa": -3.7, "mean_bond_lengths_A": {"Al–N": 1.884, "Ga–N": 1.934}, "band_gap_eV": {"HSE06": 4.799, "HSE06 with spin–orbit coupling": 4.797}, "HSE06_valleys_above_conduction_edge_eV": {"Γ": [0.0], "U": [1.1, 1.11, 1.1], "K": [1.39], "M": [1.96, 2.02, 1.96]}, "r2SCAN_splitting_of_top_two_valence_bands_by_strain_and_the_cells_low_symmetry_eV": 0.019, "structure_before_relaxing": {"cell_A": [[6.204, 0.0, 0.0], [-3.102, 5.373, 0.0], [0.0, 0.0, 10.121]], "symbols": ["Al", "N", "Al", "N", "Al", "N", "Ga", "N", "Al", "N", "Al", "N", "Al", "N", "Ga", "N", "Al", "N", "Ga", "N", "Al", "N", "Ga", "N", "Ga", "N", "Al", "N", "Al", "N", "Al", "N"], "positions_A": [[-0.0, 1.791, 1.265], [-0.0, 1.791, 3.163], [1.551, 0.895, 3.795], [1.551, 0.895, 0.633], [-0.0, 1.791, 6.325], [-0.0, 1.791, 8.223], [1.551, 0.895, 8.856], [1.551, 0.895, 5.693], [-1.551, 4.477, 1.265], [-1.551, 4.477, 3.163], [-0.0, 3.582, 3.795], [-0.0, 3.582, 0.633], [-1.551, 4.477, 6.325], [-1.551, 4.477, 8.223], [-0.0, 3.582, 8.856], [-0.0, 3.582, 5.693], [3.102, 1.791, 1.265], [3.102, 1.791, 3.163], [4.653, 0.895, 3.795], [4.653, 0.895, 0.633], [3.102, 1.791, 6.325], [3.102, 1.791, 8.223], [4.653, 0.895, 8.856], [4.653, 0.895, 5.693], [1.551, 4.477, 1.265], [1.551, 4.477, 3.163], [3.102, 3.582, 3.795], [3.102, 3.582, 0.633], [1.551, 4.477, 6.325], [1.551, 4.477, 8.223], [3.102, 3.582, 8.856], [3.102, 3.582, 5.693]]}, "structure_after_relaxing": {"cell_A": [[6.204, 0.0, 0.0], [-3.102, 5.373, 0.0], [0.0, 0.0, 10.129]], "symbols": ["Al", "N", "Al", "N", "Al", "N", "Ga", "N", "Al", "N", "Al", "N", "Al", "N", "Ga", "N", "Al", "N", "Ga", "N", "Al", "N", "Ga", "N", "Ga", "N", "Al", "N", "Al", "N", "Al", "N"], "positions_A": [[0.004, 1.792, 1.281], [0.033, 1.812, 3.172], [1.553, 0.895, 3.788], [1.551, 0.893, 0.696], [0.008, 1.793, 6.298], [0.006, 1.79, 8.177], [1.551, 0.892, 8.864], [1.554, 0.895, 5.687], [-1.556, 4.474, 1.279], [-1.554, 4.476, 3.183], [-0.007, 3.581, 3.801], [-0.036, 3.563, 0.673], [-1.554, 4.478, 6.296], [-1.586, 4.461, 8.188], [-0.005, 3.582, 8.852], [-0.002, 3.583, 5.697], [3.099, 1.799, 1.268], [3.068, 1.815, 3.16], [4.65, 0.903, 3.81], [4.655, 0.934, 0.679], [3.094, 1.796, 6.312], [3.096, 1.83, 8.2], [4.653, 0.898, 8.85], [4.65, 0.896, 5.758], [1.558, 4.471, 1.275], [1.553, 4.438, 3.221], [3.108, 3.579, 3.804], [3.141, 3.563, 0.614], [1.553, 4.468, 6.309], [1.584, 4.455, 8.205], [3.106, 3.581, 8.846], [3.104, 3.58, 5.693]]}}, "second_layer": {"material": "Al0.5Ga0.5N", "cell": "one special quasirandom structure of 32 atoms", "unstrained_a_by_Vegards_law_A": 3.142, "mean_strain_in_plane_percent": -1.27, "strain_along_growth_axis_percent": 0.79, "mean_tensile_stress_in_plane_GPa": -6.0, "mean_bond_lengths_A": {"Al–N": 1.881, "Ga–N": 1.932}, "band_gap_eV": {"HSE06": 4.369, "HSE06 with spin–orbit coupling": 4.367}, "HSE06_valleys_above_conduction_edge_eV": {"Γ": [0.0], "U": [1.34, 1.36, 1.35], "K": [1.73], "M": [2.31, 2.36, 2.34]}, "r2SCAN_splitting_of_top_two_valence_bands_by_strain_and_the_cells_low_symmetry_eV": 0.024, "structure_before_relaxing": {"cell_A": [[6.204, 0.0, 0.0], [-3.102, 5.373, 0.0], [0.0, 0.0, 10.23]], "symbols": ["Al", "N", "Al", "N", "Ga", "N", "Ga", "N", "Al", "N", "Al", "N", "Ga", "N", "Ga", "N", "Al", "N", "Ga", "N", "Al", "N", "Ga", "N", "Ga", "N", "Al", "N", "Ga", "N", "Al", "N"], "positions_A": [[-0.0, 1.791, 1.279], [-0.0, 1.791, 3.197], [1.551, 0.895, 3.836], [1.551, 0.895, 0.639], [-0.0, 1.791, 6.394], [-0.0, 1.791, 8.312], [1.551, 0.895, 8.952], [1.551, 0.895, 5.755], [-1.551, 4.477, 1.279], [-1.551, 4.477, 3.197], [-0.0, 3.582, 3.836], [-0.0, 3.582, 0.639], [-1.551, 4.477, 6.394], [-1.551, 4.477, 8.312], [-0.0, 3.582, 8.952], [-0.0, 3.582, 5.755], [3.102, 1.791, 1.279], [3.102, 1.791, 3.197], [4.653, 0.895, 3.836], [4.653, 0.895, 0.639], [3.102, 1.791, 6.394], [3.102, 1.791, 8.312], [4.653, 0.895, 8.952], [4.653, 0.895, 5.755], [1.551, 4.477, 1.279], [1.551, 4.477, 3.197], [3.102, 3.582, 3.836], [3.102, 3.582, 0.639], [1.551, 4.477, 6.394], [1.551, 4.477, 8.312], [3.102, 3.582, 8.952], [3.102, 3.582, 5.755]]}, "structure_after_relaxing": {"cell_A": [[6.204, 0.0, 0.0], [-3.102, 5.373, 0.0], [0.0, 0.0, 10.232]], "symbols": ["Al", "N", "Al", "N", "Ga", "N", "Ga", "N", "Al", "N", "Al", "N", "Ga", "N", "Ga", "N", "Al", "N", "Ga", "N", "Al", "N", "Ga", "N", "Ga", "N", "Al", "N", "Ga", "N", "Al", "N"], "positions_A": [[0.003, 1.789, 1.298], [0.032, 1.808, 3.186], [1.555, 0.896, 3.806], [1.553, 0.894, 0.707], [0.01, 1.792, 6.377], [0.005, 1.792, 8.314], [1.558, 0.897, 8.981], [1.589, 0.913, 5.702], [-1.559, 4.475, 1.295], [-1.557, 4.477, 3.196], [-0.007, 3.581, 3.807], [-0.036, 3.563, 0.695], [-1.553, 4.479, 6.377], [-1.585, 4.462, 8.326], [-0.005, 3.584, 8.981], [-0.002, 3.583, 5.691], [3.099, 1.798, 1.286], [3.068, 1.815, 3.171], [4.648, 0.903, 3.831], [4.652, 0.936, 0.687], [3.093, 1.796, 6.38], [3.095, 1.831, 8.276], [4.644, 0.903, 8.963], [4.618, 0.915, 5.775], [1.561, 4.472, 1.291], [1.556, 4.44, 3.235], [3.109, 3.576, 3.823], [3.141, 3.559, 0.623], [1.554, 4.467, 6.387], [1.583, 4.456, 8.342], [3.106, 3.574, 8.96], [3.105, 3.54, 5.709]]}}, "superlattice_before_relaxing": {"cell_A": [[6.204, 0.0, 0.0], [-3.102, 5.373, 0.0], [0.0, 0.0, 30.542]], "symbols": ["Al", "N", "Al", "N", "Al", "N", "Ga", "N", "Al", "N", "Al", "N", "Al", "N", "Ga", "N", "Al", "N", "Ga", "N", "Al", "N", "Ga", "N", "Ga", "N", "Al", "N", "Al", "N", "Al", "N", "Al", "N", "Al", "N", "Al", "N", "Al", "N", "Al", "N", "Ga", "N", "Ga", "N", "Al", "N", "Al", "N", "Al", "N", "Ga", "N", "Ga", "N", "Al", "N", "Al", "N", "Ga", "N", "Ga", "N", "Al", "N", "Ga", "N", "Al", "N", "Ga", "N", "Ga", "N", "Al", "N", "Ga", "N", "Al", "N", "Al", "N", "Al", "N", "Al", "N", "Al", "N", "Al", "N", "Ga", "N", "Ga", "N", "Al", "N"], "positions_A": [[0.004, 1.792, 1.281], [0.033, 1.812, 3.172], [1.553, 0.895, 3.788], [1.551, 0.893, 0.696], [0.008, 1.793, 6.298], [0.006, 1.79, 8.177], [1.551, 0.892, 8.864], [1.554, 0.895, 5.687], [-1.556, 4.474, 1.279], [-1.554, 4.476, 3.183], [-0.007, 3.581, 3.801], [-0.036, 3.563, 0.673], [-1.554, 4.478, 6.296], [-1.586, 4.461, 8.188], [-0.005, 3.582, 8.852], [-0.002, 3.583, 5.697], [3.099, 1.799, 1.268], [3.068, 1.815, 3.16], [4.65, 0.903, 3.81], [4.655, 0.934, 0.679], [3.094, 1.796, 6.312], [3.096, 1.83, 8.2], [4.653, 0.898, 8.85], [4.65, 0.896, 5.758], [1.558, 4.471, 1.275], [1.553, 4.438, 3.221], [3.108, 3.579, 3.804], [3.141, 3.563, 0.614], [1.553, 4.468, 6.309], [1.584, 4.455, 8.205], [3.106, 3.581, 8.846], [3.104, 3.58, 5.693], [0.004, 1.792, 11.411], [0.033, 1.812, 13.301], [1.553, 0.895, 13.918], [1.551, 0.893, 10.826], [-1.556, 4.474, 11.408], [-1.554, 4.476, 13.312], [-0.007, 3.581, 13.93], [-0.036, 3.563, 10.803], [3.099, 1.799, 11.397], [3.068, 1.815, 13.289], [4.65, 0.903, 13.939], [4.655, 0.934, 10.808], [1.558, 4.471, 11.405], [1.553, 4.438, 13.35], [3.108, 3.579, 13.933], [3.141, 3.563, 10.744], [0.003, 1.789, 16.491], [0.032, 1.808, 18.379], [1.555, 0.896, 19.0], [1.553, 0.894, 15.901], [0.01, 1.792, 21.571], [0.005, 1.792, 23.508], [1.558, 0.897, 24.174], [1.589, 0.913, 20.896], [-1.559, 4.475, 16.489], [-1.557, 4.477, 18.39], [-0.007, 3.581, 19.001], [-0.036, 3.563, 15.889], [-1.553, 4.479, 21.571], [-1.585, 4.462, 23.52], [-0.005, 3.584, 24.175], [-0.002, 3.583, 20.884], [3.099, 1.798, 16.48], [3.068, 1.815, 18.365], [4.648, 0.903, 19.025], [4.652, 0.936, 15.881], [3.093, 1.796, 21.574], [3.095, 1.831, 23.47], [4.644, 0.903, 24.157], [4.618, 0.915, 20.969], [1.561, 4.472, 16.485], [1.556, 4.44, 18.429], [3.109, 3.576, 19.017], [3.141, 3.559, 15.816], [1.554, 4.467, 21.581], [1.583, 4.456, 23.536], [3.106, 3.574, 24.153], [3.105, 3.54, 20.903], [0.003, 1.789, 26.723], [0.032, 1.808, 28.611], [1.555, 0.896, 29.232], [1.553, 0.894, 26.133], [-1.559, 4.475, 26.721], [-1.557, 4.477, 28.622], [-0.007, 3.581, 29.233], [-0.036, 3.563, 26.121], [3.099, 1.798, 26.712], [3.068, 1.815, 28.596], [4.648, 0.903, 29.257], [4.652, 0.936, 26.112], [1.561, 4.472, 26.717], [1.556, 4.44, 28.66], [3.109, 3.576, 29.249], [3.141, 3.559, 26.048]]}, "superlattice_after_relaxing": {"cell_A": [[6.204, 0.0, 0.0], [-3.102, 5.373, 0.0], [0.0, 0.0, 30.542]], "symbols": ["Al", "N", "Al", "N", "Al", "N", "Ga", "N", "Al", "N", "Al", "N", "Al", "N", "Ga", "N", "Al", "N", "Ga", "N", "Al", "N", "Ga", "N", "Ga", "N", "Al", "N", "Al", "N", "Al", "N", "Al", "N", "Al", "N", "Al", "N", "Al", "N", "Al", "N", "Ga", "N", "Ga", "N", "Al", "N", "Al", "N", "Al", "N", "Ga", "N", "Ga", "N", "Al", "N", "Al", "N", "Ga", "N", "Ga", "N", "Al", "N", "Ga", "N", "Al", "N", "Ga", "N", "Ga", "N", "Al", "N", "Ga", "N", "Al", "N", "Al", "N", "Al", "N", "Al", "N", "Al", "N", "Al", "N", "Ga", "N", "Ga", "N", "Al", "N"], "positions_A": [[0.01, 1.795, 1.256], [0.037, 1.814, 3.151], [1.551, 0.894, 3.78], [1.551, 0.893, 0.628], [0.006, 1.793, 6.294], [0.005, 1.791, 8.175], [1.551, 0.892, 8.864], [1.552, 0.894, 5.68], [-1.551, 4.479, 1.253], [-1.551, 4.478, 3.162], [-0.008, 3.581, 3.791], [-0.041, 3.56, 0.613], [-1.555, 4.478, 6.293], [-1.586, 4.46, 8.186], [-0.005, 3.583, 8.854], [-0.003, 3.583, 5.689], [3.09, 1.794, 1.257], [3.063, 1.813, 3.148], [4.651, 0.903, 3.793], [4.652, 0.936, 0.683], [3.094, 1.797, 6.304], [3.096, 1.83, 8.196], [4.652, 0.898, 8.852], [4.65, 0.897, 5.747], [1.549, 4.465, 1.258], [1.549, 4.436, 3.206], [3.108, 3.58, 3.787], [3.141, 3.56, 0.617], [1.553, 4.469, 6.302], [1.585, 4.455, 8.201], [3.106, 3.581, 8.848], [3.104, 3.58, 5.681], [0.005, 1.791, 11.417], [0.037, 1.811, 13.308], [1.552, 0.894, 13.937], [1.551, 0.893, 10.828], [-1.556, 4.476, 11.415], [-1.553, 4.478, 13.32], [-0.011, 3.578, 13.943], [-0.035, 3.563, 10.808], [3.099, 1.798, 11.406], [3.066, 1.814, 13.301], [4.653, 0.907, 13.954], [4.654, 0.934, 10.814], [1.558, 4.471, 11.42], [1.553, 4.438, 13.372], [3.113, 3.578, 13.948], [3.14, 3.563, 10.749], [0.011, 1.793, 16.477], [0.038, 1.81, 18.373], [1.556, 0.895, 18.999], [1.552, 0.893, 15.847], [0.01, 1.792, 21.571], [0.005, 1.791, 23.515], [1.559, 0.898, 24.178], [1.59, 0.913, 20.899], [-1.551, 4.479, 16.474], [-1.552, 4.479, 18.383], [-0.007, 3.58, 19.0], [-0.039, 3.56, 15.837], [-1.554, 4.478, 21.571], [-1.586, 4.461, 23.528], [-0.004, 3.584, 24.18], [-0.002, 3.583, 20.888], [3.092, 1.794, 16.474], [3.065, 1.813, 18.362], [4.65, 0.904, 19.014], [4.654, 0.936, 15.902], [3.095, 1.797, 21.573], [3.097, 1.833, 23.477], [4.644, 0.902, 24.167], [4.618, 0.915, 20.967], [1.552, 4.466, 16.479], [1.554, 4.437, 18.427], [3.11, 3.576, 19.006], [3.143, 3.56, 15.836], [1.556, 4.467, 21.579], [1.585, 4.456, 23.543], [3.106, 3.574, 24.164], [3.106, 3.54, 20.9], [0.005, 1.79, 26.735], [0.036, 1.81, 28.628], [1.551, 0.894, 29.259], [1.553, 0.894, 26.145], [-1.557, 4.476, 26.732], [-1.555, 4.479, 28.639], [-0.012, 3.578, 29.261], [-0.035, 3.563, 26.133], [3.098, 1.798, 26.73], [3.065, 1.814, 28.624], [4.652, 0.907, 29.276], [4.651, 0.936, 26.131], [1.559, 4.471, 26.737], [1.553, 4.438, 28.691], [3.112, 3.579, 29.269], [3.14, 3.559, 26.067]]}, "run_times": ["r²SCAN+rVV10 relaxation of a strained layer in VASP, 2 runs (32 atoms): 785 to 1,155 s each on 16 vCPUs (AMD EPYC).", "r²SCAN and HSE06 levels of a strained layer in VASP, 2 runs (32 atoms): 995 to 1,440 s each on 16 vCPUs (AMD EPYC).", "r²SCAN levels of a strained layer, without and with spin–orbit coupling, in VASP, 2 runs (32 atoms): 772 to 1,133 s each on 16 vCPUs (AMD EPYC, Intel Xeon).", "r²SCAN relaxation of the superlattice in VASP, 2 runs (96 atoms): 1,379 to 1,431 s each on 60 vCPUs (Intel Xeon)."]}